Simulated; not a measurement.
{"film": "amorphous Ga–Zn oxide (Ga:Zn = 5:1)", "defect": "one added H", "method": "Plane-wave PAW DFT in VASP 6.6.1, with the potentials In_d, Ga_d_GW, Zn, O and H, at 450 eV, in a periodic amorphous cell of about 72 metal atoms, made self-consistent at the one k-point (¼, ¼, ¼). Each run begins with a rough one in PBEsol, which in a charged cell gives a BRMIX warning, as it starts from neutral atoms. Every run is a single point at a structure that r²SCAN relaxed in our DFT code, in a cell that a learned potential had quenched. A defect's structure is a minimum from a search about one site. It needn't be the lowest there, nor its charge the stable one. The cell has one defect for about 100 O, and a uniform background cancels any charge. Its O are matched to the perfect film's by the least movement, which also names any vacant site, and a distance from the defect is from the nearest of that site and its H. r²SCAN and LAK are meta-GGAs, and HSE06 is a screened hybrid. A shift is a core electron's binding energy, as XPS sees it, less its element's mean in the perfect cell. An initial-state shift has no hole, and is that of the depth of r²SCAN's 1s level, for the metals too. A shift with the hole comes from the cost in total energy of taking an electron from one atom's O 1s, In 3d, Ga 2p or Zn 2p shell and out of the cell, while the valence electrons relax, without spin, and the atoms and the other core electrons are held. That cost less the 1s level's depth is set against its mean over eight O, or two atoms of that metal, drawn at random from the perfect cell, and the difference is added to the initial-state shift. A defect's cell is aligned with the perfect one on the levels of the half of the atoms that lie furthest from the defect. The atoms described are any hydroxyl's O, the nearest metal to any H on metal and, where electrons are trapped, the nearby metal or pair of metals whose spheres gain most s electrons in r²SCAN. Beside an H, those must also match the metals that hold the electrons in our DFT code. If that leaves no O or no metal, the most changed one is added, which is that within 4 Å whose 1s level the defect moves most, up or down. In, Ga and Zn count as bonded to O within 2.65, 2.35 and 2.5 Å, and to H within 2.45, 2.2 and 2.25, and H to O within 1.3.", "film's_making": "The film is modelled by 8 cubic, periodic and stoichiometric cells of 174 atoms, with no surface and no hydrogen of their own. A learned potential cooled each from a melt, at 10 K/ps from 1,900 to 700 K, at no pressure. r²SCAN relaxed the cells to zero pressure, though a cube keeps a shear stress of about 1 GPa, and aged them: it put a vacancy (neutral, and +2) or a proton at each O, or a hydride beside each metal atom, relaxed, undid that and relaxed again, and kept any form that was over 0.04 eV lower with no O–O or metal–metal bond. A wider search can still find lower ones. A sputtered or ALD film isn't made so, and its structure may differ.", "known_errors": "An initial-state shift can have the wrong sign beside a defect: in our first 450 or so defects, r²SCAN's hole added 0.4 to 1.0 eV at a hydroxyl, and took 0.3 to 1.0 eV from a metal with trapped electrons, 0.2 ± 0.1 from a hydride's metal and 0.1 ± 0.2 from an O beside a vacancy. Beside a charged defect that was alone, with no free carriers, the shifts would be roughly 0.2 eV higher for each positive charge and lower for each negative one, which can be 100% of them, and that isn't added. The few drawn atoms leave the zero of the shifts with a hole unsure by about 0.04 eV, or 8% of a shift of 0.5 eV. In five defects' cells, a cutoff of 600 eV or four k-points moved r²SCAN's shifts by at most 0.01 eV, or 2% of their mean size. Between gases, such shifts were within about 5% of those of PySCF with all electrons, though each metal had only two or three gases. No larger cell was tried, and no second code has repeated a film.", "lab_check": "Against hydroxyls' measured O 1s shifts in eight crystalline hydroxides and oxyhydroxides, r²SCAN's were 14% (0.16 eV) off on average, mostly too small, which passes our bar of 25%. LAK's and HSE06's were 12% off. In amorphous InGaZnO₄, ZnGa₂O₄ and ZnAl₂O₄, seven separations of O 1s from a metal's line, less the same in that metal's own oxide, were 92% (0.23 eV) off in r²SCAN, which misses that bar, though the sources themselves scatter by 0.1 to 0.3 eV. The shifts of metal–metal bonds in GaSe and InSe had the right sign and were 33% too small, but are too few for a test. No shift at a vacancy or a hydride was checked.", "series": "XPS shifts: added H atoms in amorphous Ga–Zn oxide (Ga:Zn = 5:1)", "cell": {"name": "cell 1, site 151", "atoms_with_no_defect": "Ga60 Zn12 O102", "side_Å": 12.77, "film's_density_g/cm³": 5.2}, "charge": "−1", "hydrogen_is": "a hydroxyl", "atoms_within_4_Å_of_the_defect_or_described_below,_by_their_numbers_in_this_cell,_xyz_in_Å": "H 174: 0.00 0.00 0.00; O 92: 0.43 0.57 0.66; O 106: -1.05 -0.76 -1.77; Ga 24: 0.88 2.14 -0.23; O 110: 0.00 1.88 -1.82; Zn 69: 2.27 -0.06 1.59; O 88: 0.09 -2.85 0.11; O 87: -1.35 -1.28 2.18; Ga 41: -2.66 -0.59 1.19; Ga 48: 0.22 -2.27 2.07; Ga 25: -0.56 -2.57 -1.65; Ga 9: -0.44 0.54 -3.10; O 107: -2.72 1.29 1.09; Ga 39: 3.27 -0.28 -0.64; O 151: 2.05 -2.18 1.52; O 146: 1.36 -2.41 -2.03; Ga 29: 2.02 -2.80 -0.27; O 98: 0.18 3.35 1.06; O 160: -3.21 -1.44 -0.32; Ga 12: -2.93 -0.46 -1.92; O 173: 2.04 1.80 2.42; O 153: -1.02 1.59 3.23; O 155: 0.70 -1.05 3.57; Ga 36: 0.44 2.60 2.76; O 84: 2.58 2.81 -0.60; O 144: 2.98 0.07 -2.56", "about_this_form": ["Its H is bonded as at charge +1, and metals nearby trap the two further electrons. Except in Ga-rich films with no In, such forms nearly always lie over their site's form at +1 in HSE06, even with the Fermi level at the conduction edge."], "atoms": [{"line": "O 1s of atom 92", "is": "a hydroxyl's O", "neighbours_(and_how_many_O_each_metal_has)": "Ga at 1.86 Å (4 O), Zn at 2.15 Å (4 O); H at 0.972 Å", "from_the_defect_Å": 0.97, "in_the_perfect_film": "Ga at 1.85 Å (4 O), Ga at 1.87 Å (4 O), Zn at 2.00 Å (5 O)", "moved_from_there_Å": 1.42, "initial-state_shift_in_r²SCAN_eV": 0.14, "of_which_the_change_from_the_perfect_film_eV": -0.25, "shift_with_the_hole_eV": {"r²SCAN": 0.65, "LAK": 0.75, "HSE06": 0.62}}, {"line": "Ga 2p of atom 39", "is": "a metal with a share of the trapped electrons", "neighbours": "O at 1.86, 1.90 and 1.97 Å; nearest metal Zn at 2.46 Å", "from_the_defect_Å": 3.35, "in_the_perfect_film": "O at 1.82, 1.84, 1.85 and 1.86 Å; nearest metal Ga at 2.90 Å", "moved_from_there_Å": 0.26, "s_electrons_gained_in_r²SCAN": 0.18, "initial-state_shift_in_r²SCAN_eV": -0.37, "of_which_the_change_from_the_perfect_film_eV": -0.68, "shift_with_the_hole_eV": {"r²SCAN": -0.85, "LAK": -0.87, "HSE06": -0.91}}], "other_atoms_within_4_Å": {"columns": "the atom (and its neighbours), its distance from the defect in Å, its initial-state shift in r²SCAN, and the change in that from the perfect film, in eV", "rows": ["O 106 (Ga3) 2.19 0.00 0.22", "Ga 24 (4 O) 2.33 0.26 -0.15", "O 110 (Ga3) 2.62 -0.04 -0.08", "Zn 69 (4 O, was 5 O) 2.77 0.17 0.21", "O 88 (Ga4) 2.86 -0.36 -0.18", "O 87 (Ga3) 2.86 -0.43 -0.21", "Ga 41 (4 O) 2.97 -0.08 0.00", "Ga 48 (5 O) 3.08 -0.08 -0.27", "Ga 25 (5 O) 3.11 -0.15 0.00", "Ga 9 (5 O) 3.17 0.07 0.04", "O 107 (Ga3) 3.20 0.38 0.05", "O 151 (Ga2Zn2) 3.36 -0.11 -0.20", "O 146 (Ga3) 3.43 -0.17 -0.08", "Ga 29 (5 O) 3.46 -0.13 -0.11", "O 98 (Ga3) 3.52 0.53 -0.35", "O 160 (Ga3) 3.53 -0.23 0.03", "Ga 12 (5 O) 3.53 -0.01 0.12", "O 173 (Ga2Zn) 3.64 0.09 -0.20", "O 153 (Ga3) 3.74 0.04 -0.07", "O 155 (Ga3, was Ga3Zn) 3.78 -0.23 -0.33", "Ga 36 (4 O) 3.81 0.01 -0.14", "O 84 (Ga2Zn) 3.87 0.29 0.04", "O 144 (Ga3) 3.93 0.33 -0.49"]}, "initial-state_shifts_in_r²SCAN_of_the_cell's_101_O_other_than_a_hydroxyl's": {"mean_change_from_the_perfect_film_of_the_14_within_4_Å_eV": -0.13, "greatest_eV": {"here": 0.99, "at_the_same_sites_in_the_perfect_film": 0.94}, "number_over_+0.8_eV": {"here": 1, "at_the_same_sites_in_the_perfect_film": 3}}, "rough_addition_to_the_shifts_beside_the_defect_if_it_were_alone,_with_no_background_or_free_carriers,_as_a_point_charge_in_the_film's_calculated_static_permittivity_eV": -0.24, "mean_seconds_for_one_hole_on_16_vCPUs,_with_the_last_two_starting_from_r²SCAN's_orbitals": {"the start in PBEsol": 222, "r²SCAN": 259, "LAK": 246, "HSE06": 2334}, "run_times": ["r²SCAN ground state, with core levels and field gradients, in VASP, 2 runs (174 to 175 atoms): 551 to 586 s each on 16 vCPUs (AMD EPYC, Intel Xeon).", "single points with a core hole in r²SCAN, then LAK, then HSE06, in VASP, 2 runs (175 atoms): 2,682 to 3,441 s each on 16 vCPUs (Intel Xeon).", "LAK ground state, with core levels and field gradients, in VASP (175 atoms): 1,025 s on 16 vCPUs (AMD EPYC).", "HSE06 ground state, with core levels and field gradients, in VASP (175 atoms): 3,295 s on 16 vCPUs (Intel Xeon)."]}